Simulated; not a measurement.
{"formula": "SrHf(BO3)2", "space_group": "R-3", "property": "Seebeck coefficient against doping and temperature", "of": {"carriers": "electrons"}, "method": {"name": "Boltzmann equation at a constant relaxation time, on r²SCAN's bands with spin–orbit coupling", "program": "The DFT code and BoltzTraP2 26.3.1", "known_error": "In our only tests with gaps over 1 eV in r²SCAN, on three oxides and TiCoSb, whose gaps reach 2.2 eV, it fell short of all 14 measured coefficients, typically by a third."}, "notes": ["BoltzTraP2 interpolated the bands from 162 k-points that symmetry leaves distinct, and misses further points near the edges by about 1 meV.", "Each mass is that of one parabolic band with as many electrons and the same conductivity or Seebeck coefficient.", "The values without an axis are for grains of all orientations side by side.", "While one sign of carrier conducts, the coefficient depends on how the relaxation time changes with energy, and not on its length. The second set of values has scattering in proportion to the density of states, which in doped crystals missed measurements by more, nearly always falling short, and sometimes had the wrong sign.", "Doping only moves the Fermi level in the static crystal's bands, which is crude at 10²¹ per cm³. Phonon drag and polarons are left out, and whether the crystal can be so doped or so heated isn't calculated.", "The remaining notes are on the crystal's structure and ground state.", "The gap in r²SCAN is typically 20 to 30% too narrow, by our tests."], "caution": "Some of these results are doubtful; see the notes after them.", "structure": {"cell": {"a": 5.033, "c": 16.597}, "sites": [["Sr", "3a", 0, 0, 0], ["Hf", "3b", 0, 0, 0.5], ["B", "6c", 0, 0, 0.2395], ["O", "18f", 0.0361, 0.4272, 0.9075]], "relaxed_in": "r²SCAN", "starting_structure": "a calculated one, made by putting other elements into a structure from the Materials Project or the Crystallography Open Database and relaxing it with the learned potential PET-OMat"}, "values": {"net_doping_per_cm3": [1e+18, 1e+19, 1e+20, 1e+21], "seebeck_coefficient_microvolt_per_K": {"300 K": [-629, -433, -253, -113], "600 K": [-747, -549, -353, -167], "900 K": [-790, -592, -394, -198]}, "seebeck_coefficient_with_scattering_by_density_of_states_microvolt_per_K": {"300 K": [-508, -312, -134, -41], "600 K": [-641, -443, -250, -86], "900 K": [-712, -514, -317, -131]}, "seebeck_coefficient_by_axis_microvolt_per_K": {"a": {"300 K": [-628, -432, -252, -114], "600 K": [-747, -549, -353, -167], "900 K": [-790, -592, -394, -199]}, "c": {"300 K": [-634, -438, -257, -108], "600 K": [-747, -548, -352, -166], "900 K": [-789, -591, -393, -197]}}, "conductivity_over_relaxation_time_1e18_per_ohm_m_s": {"300 K": [0.016, 0.16, 1.6, 13], "600 K": [0.012, 0.12, 1.1, 9.9], "900 K": [0.0079, 0.079, 0.78, 6.9]}, "conductivity_over_relaxation_time_by_axis_1e18_per_ohm_m_s": {"a": {"300 K": [0.019, 0.19, 1.9, 16], "600 K": [0.014, 0.14, 1.4, 12], "900 K": [0.0094, 0.094, 0.93, 8.3]}, "c": {"300 K": [0.0099, 0.099, 0.97, 8.5], "600 K": [0.0072, 0.072, 0.71, 6.1], "900 K": [0.0049, 0.049, 0.48, 4.3]}}, "fermi_level_above_the_conduction_band_bottom_eV": {"300 K": [-0.11, -0.05, 0.02, 0.11], "600 K": [-0.31, -0.19, -0.07, 0.07], "900 K": [-0.54, -0.36, -0.18, 0.01]}, "conductivity_mass_in_electron_masses": {"300 K": [1.7, 1.7, 1.8, 2.1], "600 K": [2.4, 2.4, 2.5, 2.8], "900 K": [3.6, 3.6, 3.6, 4.1]}, "seebeck_mass_in_electron_masses": {"300 K": [2.9, 2.9, 3.2, 4.2], "600 K": [3.6, 3.6, 3.6, 3.6], "900 K": [3.3, 3.3, 3.3, 3.2]}, "highest_power_factor_over_relaxation_time_1e10_W_per_m_K2_s": {"300 K": 17, "600 K": 28, "900 K": 27}, "doping_at_that_power_factor_per_cm3": {"300 K": 8e+20, "600 K": 9e+20, "900 K": 1e+21}, "seebeck_coefficient_at_that_power_factor_microvolt_per_K": {"300 K": -128, "600 K": -179, "900 K": -198}, "gap_of_these_bands_eV": 5.84}, "ground_state": {"method": "r²SCAN", "program": "dft", "energy_above_hull_meV_per_atom": 0, "magnetic_order": "none"}, "notes_on_the_results": {"notes": ["The bands have a gap of 5.84 eV, against a gap of 5.87 eV without spin–orbit coupling.", "Within 0.3 eV of their bottom, the conduction bands have minima at the zone-boundary point k = (0, 0, 1.5) (one valley), at the zone-boundary point k = (0, 0.5, 1) (3 valleys, 0.06 eV higher) and at Γ (one valley, 0.11 eV higher). Here k is in the reciprocal axes of the conventional cell. Valleys with a barrier of under 15 meV between them count as one.", "The highest power factor is sought among the dopings of 10¹⁷ to 10²¹ per cm³ that give the coefficient the carriers' own sign, and leave the Fermi level within 0.5 eV of the gap. At 900 K it is still rising at one of those limits."]}, "run_times": {"this_property": ["r²SCAN+SOC single point with band energies, 2 runs (10 atoms, 81 k-points): 13 s (bands at 56 k-points) and 32 s (bands at 142 k-points) on 16 vCPUs (Intel Xeon).", "BoltzTraP2, band interpolation and Boltzmann transport (10 atoms, 12 bands, 162 irreducible k-points): 7 s on 4 vCPUs (AMD EPYC).", "BoltzTraP2, band interpolation and search for valleys (10 atoms, 12 bands, 162 irreducible k-points): 2 s on 4 vCPUs (AMD EPYC).", "Together these used 13 vCPU-minutes."]}}